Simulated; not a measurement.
{"formula": "Sr2PbO4", "space_group": "Pbam", "property": "surface energy and band edges", "of": {"face": "(0 1 0)", "termination": "O, with Sr at 0.12 Å beneath it as cut"}, "method": {"name": "r²SCAN on a slab, with HSE06 for the band edges that are marked so", "program": "dft", "known_error": "In our tests on ten faces, ionisation energies were on average 0.4 eV off in HSE06 and 0.8 in r²SCAN, and up to 1.1 and 1.7 too low (MgO), and seven faces' affinities 0.3 and 0.4 eV off on average, and up to 0.9 and 1.2; the surface energy is untested."}, "notes": ["The cut breaks 27.7 Sr–O (2.52 to 2.87 Å) bonds per nm², for the two new faces together.", "The slab is bare and stoichiometric. A learned potential (PET-OMat) chose its cut and starting positions, from which r²SCAN relaxed it, with its middle held. A reconstruction may have been missed.", "The remaining notes are on the crystal's structure and ground state.", "The gap in r²SCAN is typically 20 to 30% too narrow, by our tests."], "caution": "The crystal's structure or ground state is in some doubt; see the notes after the results.", "values": {"surface_energy_J_per_m2": 1.22, "ionisation_energy_eV": 4.58, "electron_affinity_eV": 2.71, "ionisation_energy_hse06_eV": 5.1, "electron_affinity_hse06_eV": 2.47, "gap_at_face_eV": 1.87, "tensile_surface_stress_averaged_over_directions_N_per_m": -0.1, "outer_atoms_move_out_from_slab_middle_A": {"O": -0.09}}, "structure": {"cell": {"a": 6.168, "b": 10.132, "c": 3.512}, "sites": [["Sr", "4g", 0.0742, 0.3191, 0], ["Pb", "2b", 0, 0, 0.5], ["O", "4g", 0.2247, 0.0508, 0], ["O", "4h", 0.1329, 0.8072, 0.5]], "relaxed_in": "r²SCAN", "starting_structure": "a measured one from the Crystallography Open Database", "slab": {"atoms": 42, "thickness_A": 30.4, "surface_cell": {"a": 3.51, "b": 6.17, "gamma": 90.0}}}, "ground_state": {"method": "r²SCAN", "program": "dft", "energy_above_hull_meV_per_atom": 0, "magnetic_order": "none"}, "notes_on_the_results": {"notes": ["The values leave out spin–orbit coupling, which takes the crystal's gap from 1.87 to 1.88 eV, and can move both band edges.", "Another cut of this face gives 1.17 J/m², as the mean of its two sides.", "The remaining notes are on the crystal's structure and ground state.", "Learned potentials relaxed some other structures of this formula and put them higher, and DFT didn't calculate them, so one may still be lower."]}, "run_times": {"this_property": ["The learned potential PET-OMat, first guess at the structure, which DFT may not use (14 atoms): 9 s on 4 vCPUs (AMD EPYC).", "The learned potential PET-OMat, screening and relaxations of candidate slabs, 3 runs (at most 128 atoms): from 52 s (1 face) to 5.0 min (13 faces) on 16 vCPUs, summing to 7.1 min.", "r²SCAN relaxation in a fixed cell (56 atoms, 6 k-points, cell with vacuum, 5 steps): 2.1 min on 4 vCPUs (Intel Xeon 6975P-C).", "r²SCAN single point, 3 runs: from 5 s (14 atoms, 54 k-points) to 1.8 min (56 atoms, 6 k-points, cell with vacuum) on 4 vCPUs, summing to 2.1 min.", "r²SCAN relaxation in a fixed cell, 7 runs (cell with vacuum): from 20 s (28 atoms, 15 k-points, 5 steps) to 97 s (84 atoms, 6 k-points, 5 steps) on 16 vCPUs (Intel Xeon), summing to 6.6 min.", "r²SCAN single point, 9 runs (cell with vacuum): from 19 s (56 atoms, 4 k-points) to 54 s (42 atoms, 40 k-points) on 16 vCPUs (Intel Xeon), summing to 5.3 min.", "r²SCAN single point, 5 runs: from 22 s (14 atoms, 72 k-points) to 96 s (28 atoms, 15 k-points, cell with vacuum) on 4 vCPUs (Intel Xeon), summing to 4.5 min.", "r²SCAN single point with band energies, 4 runs (cell with vacuum): from 90 s (42 atoms, 24 k-points, bands at 28 k-points) to 2.4 min (84 atoms, 6 k-points, bands at 14 k-points) on 16 vCPUs (Intel Xeon), summing to 7.3 min.", "r²SCAN single point with band energies, 2 runs (14 atoms, bands at 1 k-point): 9 s (30 k-points) and 13 s (48 k-points) on 4 vCPUs (Intel Xeon).", "HSE06 single point (14 atoms, 48 k-points): 15 s on 16 vCPUs (Intel Xeon).", "HSE06 single point, 4 runs (cell with vacuum): from 24 s (28 atoms, 8 k-points) to 1.9 min (56 atoms, 4 k-points) on 16 vCPUs, summing to 4.2 min.", "Together these used 8.8 vCPU-hours.", "These runs were for 4 cuts of its faces together."]}}